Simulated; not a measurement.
{"formula": "MgZnTeSe", "space_group": "R3m", "property": "point defect", "of": {"defect": "Zn vacancy"}, "method": {"name": "r²SCAN+rVV10 supercell at one k-point, searched from several starting structures in PBEsol, corrected for its size, and set against HSE06's band edges", "program": "VASP 6.6.1, with our DFT code for the band edges and the permittivity, and pydefect 0.10.1 for the correction", "known_error": "This sort of defect wasn't checked systematically, but donors' levels deeper than 0.1 eV were 0.4 eV from measured ones on average, and anion vacancies' 0.6 eV, and localised holes were up to 0.8 eV too deep; formation energies were 0.5 eV off for Schottky and Frenkel pairs, nearly all in halides, and a like calculation of neutral oxygen vacancies was 0.8 eV off."}, "notes": ["Charges from +4 to −2 were calculated, in a supercell of 48 atoms whose images lie 11.3 Å apart. There, at one mean-value k-point, away from Γ, VASP relaxed 29 defect structures with PBEsol, and then, with r²SCAN+rVV10, the best at each charge that the defect held. A relaxation stops, often at its first step in the second functional, once it is predicted to gain under 4 meV more in the first or 8 meV in the second, and that gain is counted. One that runs out of steps may have up to 50 meV left. The size correction (after Kumagai and Oba) uses a static permittivity of 8.4.", "At a charge of 0 or above, the vacancy's holes can bond the anions around it in many ways. So further starting structures brought those anions together, or moved one towards the empty site. The most promising new structures, if any, were also relaxed in r²SCAN+rVV10, and count where it finds them clearly lower. A still lower one isn't ruled out.", "The remaining notes are on the crystal's structure and ground state.", "The gap in r²SCAN+rVV10 is typically 20 to 30% too narrow, by our tests.", "With spin–orbit coupling a gap in r²SCAN+rVV10 is usually too narrow, so it needn't be nearer the real one than the gap without."], "caution": "Some of these results are doubtful; see the notes after them.", "structure": {"cell": {"a": 4.263, "c": 20.817}, "sites": [["Mg", "3a", 0, 0, 0], ["Zn", "3a", 0, 0, 0.4881], ["Te", "3a", 0, 0, 0.8654], ["Se", "3a", 0, 0, 0.37]], "relaxed_in": "r²SCAN+rVV10", "starting_structure": "a calculated one, made by putting other elements into a structure from the Materials Project or the Crystallography Open Database and relaxing it with the learned potential PET-OMat"}, "values": {"host_band_gap_eV": 2.54, "stable_charges": [0, -1, -2], "further_charges_may_be_stable": true, "transition_levels": [{"charges": "0/-1", "above_valence_band_eV": null, "below_conduction_band_eV": null}, {"charges": "-1/-2", "above_valence_band_eV": 1.14, "below_conduction_band_eV": 1.4}], "formation_energy_with_fermi_level_at_valence_band_top_eV": {"0": null, "-1": 2.35, "-2": 3.48}, "formation_energy_with_fermi_level_in_mid_gap_eV": 0.95, "growth_for_these_energies": {"favours_the_defect": "most", "chemical_potentials_from_elements_at_0_K_eV": {"Zn": -1.07}, "in_equilibrium_with": ["the phases into which the crystal would decompose, in its place", "elemental Te", "solid ZnTe from the Materials Project"]}, "opposite_growth": {"chemical_potentials_from_elements_at_0_K_eV": {"Zn": 0.0}, "in_equilibrium_with": ["the phases into which the crystal would decompose, in its place", "elemental Zn"], "adds_to_formation_energy_eV": 1.07}, "unpaired_electrons": {"-1": 1, "-2": 0}}, "ground_state": {"method": "r²SCAN+rVV10", "program": "our DFT code", "energy_above_hull_meV_per_atom": 38, "magnetic_order": "none"}, "notes_on_the_results": {"notes": ["Aligned by the mean electrostatic potential, HSE06's valence-band top lies 0.27 eV below r²SCAN+rVV10's, and its conduction-band bottom 0.10 eV above r²SCAN+rVV10's, whose gap is 2.16 eV with the supercell's settings. These values leave out spin–orbit coupling, which narrows the ground state's gap by 0.25 eV. Unless it is said below, a deep level stays put while those edges move, so its depth changes by that edge's shift.", "The level (0/−1) isn't given: a further hole may well be held like the one before it, but this method can't show how deeply. At the level (−1/−2) the hole is localised on a single Te (one with 1 Mg and 2 Zn neighbours), though it is at the point of spreading. Its energy is taken from the orbital that it empties, in the distorted cell with that orbital filled, since r²SCAN would spread it out, and moves with the valence-band top from r²SCAN to HSE06. In our tests holes that spread this far over their neighbours came out 0.2 to 0.3 eV too deep in a cell of the usual size. It isn't known whether the defect can turn positive.", "At a charge of −2, its nearest Se (at first 2.46 Å away) moves by under 0.05 Å on average, and its 3 nearest Te (at first 2.63 Å away) move about 0.15 Å inwards. At a charge of −1 the defect has the localised hole. 48% of its orbital is on one Te, with 27% in all on four more Te nearby. The first Te's 2 bonds to Zn, of 2.57 Å, lengthen by 0.07 Å, and its bond to Mg, of 2.74 Å, lengthens by 0.08 Å.", "These energies put the crystal 38 meV per atom above its competing phases of other formulas, so it is taken as level with them, which narrows the chemical potentials' range or fixes them.", "The following capture's numbers are only for information, and aren't settled, since the carrier is loosely trapped, and in GaN such a one's emission came out 0.8 eV too low. At a charge of −1 the defect can capture an electron from the conduction-band bottom, which frees 1.40 eV. The atoms then move, by 3.3 amu^½ Å in mass-weighted distance, and give 0.22 eV to phonons, so the emission peaks at 1.18 eV. Of that relaxation, 0.06 eV is the correction for the cell's size, mostly for the ions' polarisation beyond it. The motion and its forces are only those within the cell. By the forces that set off that motion, the phonons' mean energy is 20 meV, and so the Huang–Rhys factor is 11. That makes the band 0.16 eV wide at half its height in the cold, and 0.26 eV at 300 K. The two states' parabolas cross 1.6 eV up, which is the classical barrier to capture without light. Any error in HSE06's gap passes into these energies.", "These further numbers aren't settled. States at a charge of +2 and 0 aren't counted, since this method can't put a further, loosely held hole on the same footing as the trapped first one. If they are counted, then by r²SCAN+rVV10's own states, at +4, +3, +2, +1, 0, −1 and −2, without the trapped one, (+2/0) lies 0.14 eV above the valence-band top, and (0/−1) lies 0.56 eV above the valence-band top. A carrier in a wide orbital is counted from its band edge there, and moves with it from r²SCAN to HSE06. The energy of so spread a hole depends on the cell. At its one k-point, the perfect crystal's highest filled level lies 0.24 eV below the valence-band top.", "These numbers aren't settled, and are only for information. With the Fermi level at the valence-band top, the formation energy came out at 2.24 eV or less at a charge of 0. A bound isn't a run's energy, but that of the next charge with a weakly bound carrier added.", "With the Fermi level less than 0.80 eV below the conduction-band bottom its energy is below zero, so it would form until it had pushed the Fermi level back.", "HSE06 often makes so wide a gap too narrow, by a few tenths of an eV or, in the widest, by over 2 eV, so levels may lie further from one edge or both than is given, and one just inside the true gap may be missed. The edges' error also passes into the formation energies of charged states, and of those with a shallow or localised carrier."]}, "run_times": {"this_property": ["Our DFT code, r²SCAN single point, 2 runs (4 atoms): 8 s (108 k-points) and 24 s (392 k-points) on 4 vCPUs.", "Our DFT code, r²SCAN single point with band energies, 2 runs (4 atoms, 108 k-points): 4 s (bands at 3 k-points) and 12 s (bands at 68 k-points) on 4 vCPUs (Intel Xeon).", "Our DFT code, HSE06 single point (4 atoms, 108 k-points): 14 s on 16 vCPUs (AMD EPYC).", "Our DFT code, r²SCAN single point with band energies (4 atoms, 196 k-points, bands at 4 k-points): 7 s on 4 vCPUs (AMD EPYC).", "Our DFT code, r²SCAN DFPT Γ-point phonons, permittivity and Born charges with their ground state (4 atoms, 196 k-points, further k-points of its own for the field's response): 57 s on 4 vCPUs (AMD EPYC).", "pydefect, finite-size charge corrections, 35 runs: 2 to 4 s each on 4 vCPUs (AMD EPYC), summing to 1.7 min.", "Its runs, timed or not, include those on the perfect crystal, and any on an element, but not those behind its hull of competing phases."]}}